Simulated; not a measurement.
{"formula": "La4YN4", "space_group": "C2/m", "property": "relaxed structure and formation energy", "method": {"name": "r²SCAN", "program": "dft", "known_error": "On compounds other than oxides and halides in our tests, it missed measured formation enthalpies by 0.06 eV per atom and volumes by 1.6% on average. Its competing phases and elements may have used any of our builds. Put on one zero, their energies agreed within 0.13 meV per atom in nine of ten, but about one magnetic run in fifty ended in another state."}, "notes": ["A learned potential took the relaxation's first steps, and DFT finished it. No distortion of lower symmetry was looked for, except any that an order of spins or orbitals brings, so the crystal may be unstable against one.", "In our tests the cohesive energies of 22 transition metals missed by 0.4 eV per atom on average, and a compound carries its elements' errors in proportion.", "The states at the Fermi level are averaged over about 0.1 eV.", "A label such as La1 counts that element's sites, in the structure's order.", "The formation energy is relative to double hcp La, hcp Y (ferromagnetic in r²SCAN, unlike the real metal; the moments lower that metal by about 40 meV per Y atom) and N₂ molecules.", "Our list of phases has no other structure of this formula, so none was compared."], "values": {"formation_energy_eV_per_atom": -1.436, "energy_above_hull_meV_per_atom": 39, "cohesive_energy_eV_per_atom": 5.77, "band_gap_eV": 0.0, "states_at_fermi_level_per_eV_per_atom": 0.36, "unenhanced_sommerfeld_coefficient_mJ_per_K2_per_mol_of_atoms": 0.86, "density_g_per_cm3": 6.56, "volume_Å3_per_atom": 19.72, "magnetic_order": "antiferromagnetic", "kind_of_order_is_decided_in_this_method": true, "net_moment_μB_per_formula_unit": 0.0, "dimensions_of_bonding": 3, "is_polar": false, "nearest_neighbours_Å": {"La–N": 2.44, "Y–N": 2.49}, "neighbours": {"La1": "5 N (1 at 2.45, 2 at 2.66 and 2 at 2.69 Å), 9 La at 3.54 to 3.98 Å and 3 Y (2 at 3.60 and 1 at 3.72 Å)", "La2": "4 N (2 at 2.44, 1 at 2.55 and 1 at 2.82 Å), 2 Y at 3.53 Å and 9 La at 3.55 to 3.98 Å", "Y": "6 N (2 at 2.49 and 4 at 2.53 Å), 10 La (4 at 3.53, 4 at 3.60 and 2 at 3.72 Å) and 2 Y at 3.65 Å [YN₆ octahedron]", "N1": "5 La (2 at 2.44, 2 at 2.66 and 1 at 2.82 Å) and 1 Y at 2.49 Å", "N2": "4 La (1 at 2.45, 1 at 2.55 and 2 at 2.69 Å) and 2 Y at 2.53 Å"}, "lowest_mixture_of_other_formulas": [{"formula": "La4N3", "space_group": "R-3m", "share_of_atoms": 0.778, "formation_energy_eV_per_atom": -1.336, "structure_is_from": "OQMD"}, {"formula": "YN", "space_group": "Fm-3m", "share_of_atoms": 0.222, "formation_energy_eV_per_atom": -1.959, "structure_is_from": "the Materials Project"}], "energy_above_that_mixture_meV_per_atom": 39}, "structure": {"cell": {"a": 12.287, "b": 3.649, "c": 9.188, "beta": 120.5}, "sites": [["La", "4i", 0.207, 0, 0.8132], ["La", "4i", 0.3964, 0, 0.6225], ["Y", "2a", 0, 0, 0], ["N", "4i", 0.1889, 0, 0.2895], ["N", "4i", 0.4027, 0, 0.0874]], "relaxed_in": "r²SCAN", "before_relaxation": {"source": "a calculated one from the Alexandria database", "space_group": "C2/m", "cell": {"a": 12.274, "b": 3.665, "c": 9.19, "beta": 120.25}, "sites": [["La", "4i", 0.2066, 0, 0.8132], ["La", "4i", 0.397, 0, 0.6221], ["Y", "2a", 0, 0, 0], ["N", "4i", 0.1887, 0, 0.2913], ["N", "4i", 0.4013, 0, 0.0883]]}}, "notes_on_the_results": {"notes": ["The hull is built from a list of measured and predicted phases of these elements, in the same method. Most of those were relaxed by a learned potential and then loosely by DFT, which in a few left the potential's cell as it was. Unlike the crystal, the competing phases and elements weren't searched for opposed orders of spins that no one atom holds, which could lower some of them.", "Through its 5 N, La1 shares edges with 5 La and 3 Y, and corners with 7 La (La–N–La 92 to 179°) and 2 Y. Through its 4 N, La2 shares edges with 3 La and 2 Y, and corners with 9 La (La–N–La 92 to 179°) and 1 Y. Through its 6 N, Y shares edges with 10 La and 2 Y, and corners with 6 La.", "Each spin is spread over several atoms or lies between them. The spin density's absolute value adds up to 0.88 μB per formula unit, and the moments within atomic spheres, without their signs, to 0.12. The state that counts as parallel spins has a net moment of 1.07 μB per formula unit. DFT often gives a metal weak moments that the real one lacks, so this one's may not be real."]}, "run_times": {"relaxation_and_ground_state": ["The learned potential PET-MAD, first guess at the structure, which DFT may not use (9 atoms): 15 s on 4 vCPUs (AMD EPYC).", "r²SCAN single point, 2 runs (9 atoms): 15 s (200 k-points, light settings) and 19 s (81 k-points, spin-polarised) on 4 vCPUs (AMD EPYC).", "r²SCAN single point, 11 runs: from 8 s (9 atoms, 200 k-points, spin-polarised, light settings) to 53 s (18 atoms, 120 k-points, spin-polarised, light settings) on 16 vCPUs (AMD EPYC), summing to 3.7 min.", "r²SCAN relaxation, 2 runs (9 atoms, 216 k-points, 5 steps): 14 s and 28 s (spin-polarised) on 16 vCPUs (AMD EPYC).", "r²SCAN single point, 20 runs (spin-polarised, light settings): from 14 s (9 atoms, 120 k-points) to 1.8 min (18 atoms, 60 k-points) on 4 vCPUs (Intel Xeon), summing to 17 min.", "r²SCAN single point, 5 runs (18 atoms, spin-polarised): from 48 s to 5.0 min (both of those: 288 k-points) on 16 vCPUs (Intel Xeon), summing to 12 min.", "r²SCAN relaxation (18 atoms, 120 k-points, spin-polarised, 5 steps): 50 s on 16 vCPUs (Intel Xeon).", "r²SCAN single point with band energies (18 atoms, 288 k-points, bands at 357 k-points, spin-polarised): 1.9 min on 16 vCPUs (Intel Xeon).", "Together these used 6.2 vCPU-hours."]}}